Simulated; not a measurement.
{"formula": "CaNiIn5", "space_group": "P4/mmm", "property": "electric field gradients and quadrupole couplings", "method": {"name": "r²SCAN", "program": "our DFT code", "known_error": "In our tests on 74 crystals, 83 quadrupole couplings of various elements lay typically 10% from the measured ones, and within 25% four times in five, though small ones can be far off."}, "notes": ["The gradients are for atoms at rest. Vzz is the tensor's principal value of largest size. A coupling is the size of eQVzz/h, for the isotope's tabulated quadrupole moment Q (Stone, IAEA, INDC(NDS)-0833, 2021). A site's number counts its element's sites in the structure's order.", "Spin–orbit coupling is left out, which can move the gradients at and beside In. In our tests it moved some heavy elements' by next to nothing, and Bi's in Bi₂Se₃ by over half.", "The gradient at Ni is less sure than the known error says. In our repeats of gradients over 0.3 × 10²¹ V/m² that passed our other checks, our DFT code's and VASP's sizes differed by over a quarter at 17 of 48 sites of Ni and 12 of 44 of Ir, against 4% of all others."], "caution": "Some of these results are doubtful; see the notes after them.", "values": {"sites": {"Ca": {"Vzz_1e21_V_per_m2": 0.52, "asymmetry": 0.0, "isotope": "43Ca", "quadrupole_coupling_size_MHz": 0.509, "highest_NQR_line_MHz": 0.109}, "Ni": {"Vzz_1e21_V_per_m2": -0.83, "asymmetry": 0.0, "isotope": "61Ni", "quadrupole_coupling_size_MHz": 3.26, "highest_NQR_line_MHz": 1.63}, "In1": {"Vzz_1e21_V_per_m2": 6.79, "asymmetry": 0.0, "Vzz_axis": "along c", "isotope": "115In", "quadrupole_coupling_size_MHz": 127, "highest_NQR_line_MHz": 21.1}, "In2": {"Vzz_1e21_V_per_m2": 15.4, "asymmetry": 0.34, "Vzz_axis": "at right angles to c", "isotope": "115In", "quadrupole_coupling_size_MHz": 288, "highest_NQR_line_MHz": 47.5}}}, "structure": {"cell": {"a": 4.607, "c": 7.479}, "sites": [["Ca", "1a", 0, 0, 0], ["Ni", "1b", 0, 0, 0.5], ["In", "1c", 0.5, 0.5, 0], ["In", "4i", 0, 0.5, 0.3052]], "relaxed_in": "r²SCAN", "starting_structure": "a calculated one from the Alexandria database"}, "ground_state": {"method": "r²SCAN", "program": "our DFT code", "energy_above_hull_meV_per_atom": 18, "magnetic_order": "none"}, "notes_on_the_results": {"notes": ["By Löwdin's projections, In1's p orbital along the axis of Vzz holds 0.62 electrons, and the two across it 0.74 each on average; In2's p orbital along the axis of Vzz holds 0.54 electrons, and the two across it 0.75 each on average. These counts move charge from anions to cations, so they compare only between sites with like neighbours, and to about 0.03 electron. In our tests such counts followed large changes of a gradient, but not always those of about 10%.", "At Ca and Ni, a coarser mesh of k-points may change the gradient by up to a quarter, or by 0.04 × 10²¹ V/m² where it is small."]}, "run_times": {"this_property": ["Our DFT code, r²SCAN single point with electric field gradients (7 atoms, 2,592 k-points): 10 s on 16 vCPUs (AMD EPYC).", "Our DFT code, r²SCAN single point with electric field gradients (7 atoms, 1,210 k-points): 19 s on 4 vCPUs (AMD EPYC).", "Our DFT code, r²SCAN single point (7 atoms, 576 k-points): 24 s on 4 vCPUs (AMD EPYC).", "Together these used 5.5 vCPU-minutes."]}}